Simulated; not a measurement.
{"material": "amorphous Zr₅₀La₃₀Hf₂₀ oxide", "nominal_atomic_percent": {"Hf": 7.02, "La": 10.53, "O": 64.91, "Zr": 17.54}, "how_its_cells_were_made": "The learned potential PET-MAD-S 1.6 cooled 6 melts of about 98 atoms (starting temperature 4000 to 4500 K) at 87 to 98 K/ps, with its pressure corrected to DFT's, to 45% of their starting temperature, and then to 300 K in a few ps. VASP, in r²SCAN+rVV10 without spin, then relaxed each glass's atoms and volume at 0 K. Springs kept the hot anions from pairing. So fast a quench leaves more disorder than a real glass has, and the composition may really crystallise or unmix.", "cell": "Number 1 of 6. One cell's values scatter about the glass's.", "atoms_in_the_cell": {"Hf": 7, "La": 10, "O": 63, "Zr": 17}, "structure": {"method": "A learned potential's quench, last relaxed in r²SCAN+rVV10 by our DFT code.", "cubic_cell_side_angstrom": 10.875, "positions_angstrom": {"Hf": [[4.71, 9.58, 8.4], [3.98, 8.4, 0.64], [5.41, 4.06, 2.76], [1.73, 5.96, 3.86], [2.38, 10.33, 2.75], [9.98, 0.75, 3.75], [7.27, 2.14, 4.91]], "La": [[7.28, 9.55, 6.13], [4.19, 1.33, 0.25], [10.46, 8.44, 1.52], [7.19, 6.54, 0.83], [6.69, 10.07, 2.54], [8.19, 4.2, 7.75], [9.55, 4.41, 3.04], [4.08, 1.25, 5.91], [4.17, 4.75, 6.23], [10.49, 0.63, 7.16]], "O": [[1.27, 4.72, 2.22], [2.15, 1.22, 1.47], [3.53, 3.43, 2.17], [2.01, 9.02, 1.09], [5.07, 5.2, 1.07], [3.07, 6.8, 10.67], [3.25, 3.35, 10.27], [7.13, 2.89, 9.74], [2.76, 1.06, 3.99], [4.7, 0.85, 8.52], [0.12, 5.14, 4.87], [1.39, 5.03, 10.17], [8.1, 8.93, 1.05], [6.41, 5.48, 6.79], [4.14, 5.69, 8.39], [2.33, 2.41, 7.13], [8.91, 6.81, 3.77], [8.84, 0.93, 5.53], [0.32, 10.6, 2.41], [3.04, 6.79, 5.3], [5.41, 8.05, 10.02], [7.28, 5.7, 9.53], [4.26, 10.3, 1.82], [9.87, 5.58, 8.71], [5.7, 8.14, 7.24], [0.33, 2.12, 4.83], [9.78, 6.28, 1.0], [7.24, 5.02, 2.82], [8.64, 8.29, 9.33], [3.93, 9.99, 6.55], [3.24, 9.1, 4.13], [2.47, 4.02, 4.66], [5.45, 7.99, 2.01], [9.07, 0.75, 0.8], [0.04, 2.9, 10.4], [0.61, 7.55, 6.51], [10.63, 10.08, 10.45], [0.71, 9.93, 5.06], [0.64, 7.61, 3.56], [6.72, 2.26, 6.91], [6.41, 8.02, 4.48], [9.5, 9.28, 6.79], [3.6, 9.93, 10.12], [5.25, 5.62, 4.28], [8.33, 1.88, 3.13], [10.52, 3.05, 7.58], [8.8, 3.92, 0.77], [6.25, 0.33, 4.69], [8.67, 6.95, 6.32], [3.21, 6.55, 2.51], [6.74, 10.1, 8.47], [6.0, 2.38, 1.77], [1.58, 0.99, 9.71], [1.82, 4.86, 7.54], [0.64, 7.76, 9.35], [10.83, 2.28, 2.35], [5.4, 2.99, 4.58], [8.75, 0.73, 8.78], [9.04, 9.67, 3.85], [1.36, 10.1, 7.65], [6.66, 0.44, 10.82], [8.17, 4.07, 5.18], [2.98, 8.26, 8.2]], "Zr": [[8.36, 10.09, 10.15], [4.52, 7.51, 3.85], [7.34, 6.07, 4.85], [9.89, 7.56, 8.0], [10.06, 8.14, 4.95], [3.02, 5.0, 0.83], [10.26, 4.91, 10.54], [0.82, 3.69, 6.1], [6.69, 1.28, 8.66], [5.87, 6.64, 8.52], [1.85, 2.65, 3.09], [1.69, 3.02, 9.06], [7.71, 2.24, 0.73], [2.22, 6.45, 8.77], [2.15, 8.89, 6.06], [0.24, 1.11, 0.54], [1.61, 9.63, 9.54]]}}, "density": {"method": "The volume that VASP's r²SCAN+rVV10 gave after the learned potential's quench.", "known_error": "It was 4% from the measured density (root mean square) in 45 oxide glasses and dense films.", "g_per_cm3": 6.71}, "thermal_conductivity": {"method": "Calculated by the harmonic theory of Allen and Feldman, in r²SCAN+rVV10 without spin, by our plane-wave PAW DFT code. That relaxed the cell's atoms again at its volume, to 0.003 eV/Å, and found its force constants by perturbation theory, at 500 eV and Γ. They were interpolated to 4×4×4 wavevectors, with the long-ranged forces of the Born charges. A mode's diffusivity sums its couplings to the others by the heat flux, and we gave that sum's delta function a Gaussian's standard deviation of 1.1 meV, which is four spacings of the lower half of the modes. The modes have Bose–Einstein statistics, and the structure is frozen at every temperature. Anharmonicity, the long free paths of sound waves, any electrons' heat and a film's interfaces are left out.", "known_error": "It usually reads low, and it failed its check on films. For about 55 bulk oxide glasses at room temperature, it gave a median 0.8 of the measured value, and 0.65 to 1.1 for eight in ten. About a quarter of those were measured as diffusivities, which we multiplied by our own heat capacities. For 19 oxide and nitride films the median was 0.8 too, but that range was 0.5 to 1.6, and it predicted the changes between one laboratory's films no better than assuming none. In–Zn and In–Ga–Zn oxides read 0.45 to 0.75, and no oxide of Hf or Zr could be checked. Other temperatures are nearly unchecked, and the cold values can be much lower still, as Si₃N₄'s was at 100 K.", "at_300_k_w_per_m_k": 0.853, "along_x_y_and_z_at_300_k_w_per_m_k": [0.85, 0.856, 0.852], "by_temperature_w_per_m_k": {"100 K": 0.429, "150 K": 0.596, "200 K": 0.714, "250 K": 0.796, "300 K": 0.853, "400 K": 0.921, "500 K": 0.958, "600 K": 0.979}}, "dielectric_response": {"method": "Perturbation theory in r²SCAN+rVV10 by our DFT code, on a shifted 2×2×2 mesh, with the ions' part from the harmonic modes at Γ. One soft mode can dominate that part in a cell.", "known_error": "These weren't themselves checked against measurements. In 356 oxide cells both constants were a median 2% above those of a method in VASP, whose static constant erred by about 25% against measured oxides. That one was 1.6 to 1.8 times too high for five of nine films with much La or Zr, and only 0.4 to 0.6 of the four highest measured constants, those of Nb₂O₅, SrTa₂O₆, LaLuO₃ and a bismuth borate.", "electronic_dielectric_constant": 4.6, "static_dielectric_constant": 26.9, "mean_born_charges_e": {"Hf": 5.05, "La": 4.32, "O": -2.61, "Zr": 5.04}}, "run_times": ["r²SCAN+rVV10 relaxation, perturbation theory with a field and Allen–Feldman sums in our DFT code (97 atoms): 609 s on 16 vCPUs (AMD EPYC)."]}